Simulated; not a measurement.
{"material": "amorphous SiO₂/largely crystalline HfO₂ with an oxide layer of 75% Dy and 25% Sn", "family": "dipole layers between amorphous silica and largely crystalline hafnia", "design": {"dopant": "Dy", "codopant": "Sn", "share": 25}, "added_cations_1e14_per_cm2": {"Dy": 5.44, "Sn": 1.81}, "method": "Learned potentials made this structure. NEP89 quenched the two films, and PET-MAD relaxed them, and then, with every mass set to 25 u, melted the middle of the stack at 5000 K, held it at 3200 K for 4.5 ps, cooled it to 1400 K in 9 ps and then to 100 K, and relaxed it. r²SCAN in our DFT code at 500 eV (PAW, Γ point, dipole correction) then relaxed it for up to 12 steps, towards 0.12 eV/Å. Atoms tagged 0 stayed where the potentials put them, and those tagged 2 moved as one body. The undoped stacks' and crystalline oxides' values were calculated beforehand in our DFT code, with the same PAW files. A threshold shift is the vacuum step of a blank, which is the same stack with a layer of HfO₂, less this stack's. The learned potential is poor for open 4f shells, so it melted Y in place of Dy, and only the DFT relaxation tells the two apart. There Dy is trivalent, with its 4f electrons held in the core, so their levels are left out of the gap.", "check_against_measurements": "This method missed its check: for six elements, differences between mean shifts were 0.32 V off, where 0.25 was allowed and predicting no change gives 0.44. That supports a large change's direction, and not its size. The other quantities are unchecked. Measured with Dy alone, in other stacks: about −0.25 V from a 1 nm cap, of which an unknown share reached the interface (Van Elshocht et al., Journal of Vacuum Science and Technology B 27, 209, 2009). No measured shift was compared for Sn.", "limits": "There is no silicon channel, gate metal or fixed charge, and the layer was put at the interface by hand. The potentials have no explicit long-range electrostatics. PET-MAD's energies favour large dipoles more than r²SCAN's do, so it probably exaggerates differences between layers. The slab's free faces can set its gap. The melt's height is fixed by an assumed volume for each oxide, which the added thickness mostly repeats.", "note": "This is one small glass. Its step scatters from glass to glass by 0.6 to 1.2 V, depending on the layer, so only the mean of many is a prediction. A state's shares are as our DFT code divides it among the atoms, and another division would give other shares.", "caution": "Some of these results are doubtful; see the notes after them.", "zero_of_the_shifts": "The blank only adds HfO₂ to HfO₂, which should shift nothing, yet its vacuum step lies 0.26 ± 0.05 V from that of the stack with no layer, for an unknown cause. So the zero of these shifts is unsure by about that much, and those from the blank were mostly more negative than the measured ones. This layer's mean shift is negative from the blank and positive from the stack with no layer, so the calculation doesn't show which way it moves a threshold.", "threshold_shift_of_all_cells_V": {"mean": -0.245, "standard_error": 0.073, "cells": 123, "mean_from_the_stack_with_no_layer": 0.01}, "r2SCAN": {"vacuum_step_hafnia_less_silica_eV": -1.381, "slab_gap_eV": 3.45, "highest_filled_state_shares": {"Si": 0.05, "O": 0.94, "Hf": 0.0, "Dy": 0.01, "Sn": 0.0}, "lowest_empty_state_shares": {"Si": 0.0, "O": 0.49, "Hf": 0.49, "Dy": 0.01, "Sn": 0.01}, "threshold_shift_V": 0.985, "largest_force_left_eV_per_angstrom": 0.104, "dopants": {"Dy": {"effective_coordination_number": 5.45, "oxygen_bond_angstrom": 2.289, "share_of_its_oxygens_on_Si": 0.56, "share_of_its_oxygens_on_Hf": 0.44}, "Sn": {"effective_coordination_number": 5.38, "oxygen_bond_angstrom": 2.034, "share_of_its_oxygens_on_Si": 0.0, "share_of_its_oxygens_on_Hf": 0.7}}, "Si_O_Si_bridges": 42, "oxygens_on_one_Si": 12, "O_O_bonds": 0}, "structure_from_the_learned_potentials": {"cell_angstrom": [10.5, 10.5, 30.0], "elements": "Si O O Si Si Si Si O O Si Si O Si O O O O O O Si O O Si O O O O Si O Si O Si O O O O O O Si O O O Si O Si O Si Si O Si O Si Si O O Si O O O O O O O Si O Si O O O O O O O O O O Hf O O O O O O Hf Hf O Hf Hf Hf Hf O Hf O O Hf Hf Hf O O O O O O Hf Hf O O O O O O O Hf O O Hf O O O O O Hf O Hf O O O O O O O Hf O Hf O Hf Hf O O O Hf O Hf Hf O O O O Dy Dy O Dy O O O O O Sn O O O Sn Dy Dy Dy", "tags": "111001111100101010001101100110101000101010111000011100101001101101110101111211211211111112111211211121221121112122111221211122121221121121112211111111111111111111111", "positions_angstrom": [[2.268, 0.381, 13.719], [4.404, 4.629, 10.684], [7.3, 8.514, 14.17], [3.596, 3.694, 6.564], [5.059, 10.08, 8.384], [7.873, 2.912, 12.154], [9.15, 5.404, 12.173], [0.079, 8.594, 12.115], [0.715, 0.837, 13.642], [0.168, 7.717, 13.527], [6.963, 6.134, 8.151], [6.933, 4.547, 8.442], [9.576, 9.424, 11.036], [4.485, 0.013, 5.173], [6.44, 2.395, 12.499], [4.47, 0.942, 7.687], [1.126, 2.37, 11.624], [0.477, 1.61, 7.83], [4.698, 9.013, 7.236], [1.615, 8.083, 7.022], [4.18, 6.86, 12.267], [10.426, 5.929, 9.239], [4.222, 6.594, 6.516], [9.132, 1.964, 12.519], [8.022, 3.468, 10.648], [10.227, 4.294, 7.173], [6.672, 10.283, 8.55], [7.054, 9.365, 12.789], [3.166, 4.621, 13.129], [5.058, 1.201, 6.17], [10.352, 4.674, 11.392], [3.952, 9.093, 5.772], [10.076, 10.402, 9.797], [4.401, 7.62, 5.236], [2.312, 8.982, 5.813], [0.42, 6.954, 6.95], [2.251, 10.43, 11.111], [8.428, 6.353, 7.448], [4.328, 3.372, 9.654], [5.656, 6.439, 7.259], [8.791, 8.283, 10.195], [4.059, 3.789, 8.111], [2.451, 1.474, 11.287], [3.318, 2.259, 10.222], [7.175, 3.222, 9.309], [4.502, 2.638, 5.72], [7.608, 0.792, 7.651], [0.862, 3.185, 7.648], [8.03, 2.126, 8.522], [7.497, 7.465, 10.653], [3.23, 1.443, 12.848], [0.882, 4.964, 10.135], [9.959, 5.845, 7.689], [2.048, 3.235, 6.547], [8.397, 9.988, 12.087], [10.395, 0.1, 8.084], [6.635, 7.082, 9.389], [1.39, 3.783, 9.074], [3.802, 5.15, 5.915], [4.503, 9.61, 9.777], [5.674, 10.208, 12.976], [8.996, 0.065, 7.222], [0.239, 3.394, 14.034], [3.485, 5.458, 11.786], [0.916, 9.347, 7.823], [0.17, 2.205, 12.932], [5.748, 2.609, 9.673], [6.528, 8.245, 11.69], [6.688, 1.162, 6.335], [2.118, 5.716, 10.856], [2.917, 7.122, 7.431], [8.016, 6.109, 11.316], [3.561, 10.464, 20.619], [1.37, 3.783, 20.187], [8.154, 1.589, 18.274], [6.806, 0.376, 24.827], [7.173, 6.041, 17.295], [5.163, 5.631, 16.706], [8.736, 6.152, 23.187], [10.376, 5.878, 19.64], [5.968, 10.452, 18.534], [10.0, 4.112, 22.445], [3.077, 3.34, 15.981], [2.164, 1.591, 16.909], [10.198, 7.783, 18.886], [6.964, 2.69, 15.22], [4.48, 1.379, 19.227], [5.23, 6.719, 20.192], [0.206, 2.513, 21.345], [5.334, 5.952, 23.696], [9.198, 7.69, 20.995], [5.587, 2.546, 22.086], [6.602, 8.475, 20.733], [3.646, 9.544, 23.655], [7.114, 10.333, 20.196], [10.398, 6.045, 21.813], [7.672, 7.73, 22.48], [3.989, 2.464, 20.845], [0.446, 2.491, 17.646], [6.682, 5.454, 19.251], [6.718, 4.954, 24.67], [4.505, 7.982, 18.718], [0.438, 7.653, 22.951], [5.566, 9.995, 23.636], [2.783, 8.871, 19.48], [9.026, 10.357, 20.292], [7.48, 2.819, 22.737], [6.201, 6.249, 21.923], [7.394, 5.846, 15.299], [3.557, 7.726, 21.154], [2.058, 2.616, 22.571], [0.966, 8.658, 20.326], [2.81, 0.687, 22.399], [6.132, 8.023, 23.807], [1.511, 8.034, 17.963], [8.512, 8.783, 16.043], [4.057, 5.097, 19.847], [6.451, 0.408, 22.019], [4.692, 4.239, 22.673], [8.931, 7.033, 17.423], [3.579, 6.684, 24.198], [2.898, 4.208, 21.37], [4.02, 8.203, 15.75], [10.066, 0.746, 18.532], [8.614, 9.41, 23.098], [9.958, 0.944, 22.542], [6.611, 8.074, 16.705], [8.971, 2.54, 24.776], [0.05, 4.893, 16.295], [1.907, 5.778, 22.164], [4.526, 1.43, 23.223], [0.464, 4.474, 18.215], [5.658, 2.774, 17.937], [8.248, 1.068, 23.657], [8.18, 4.236, 17.448], [10.25, 9.475, 21.832], [8.372, 4.195, 23.872], [9.257, 3.132, 20.0], [0.806, 0.962, 20.134], [6.391, 2.0, 20.224], [2.529, 7.811, 22.954], [1.525, 9.742, 22.703], [7.521, 3.421, 19.148], [3.968, 4.305, 17.609], [9.71, 6.393, 13.318], [1.488, 7.038, 14.227], [8.279, 4.291, 13.015], [3.381, 10.386, 17.986], [3.932, 9.034, 11.687], [5.234, 1.646, 14.013], [0.862, 0.076, 17.092], [1.758, 4.815, 14.796], [9.279, 9.387, 17.973], [10.155, 8.597, 14.832], [2.547, 9.33, 13.548], [5.361, 0.429, 15.977], [3.115, 2.503, 18.414], [4.999, 9.263, 17.117], [2.225, 5.179, 17.753], [2.764, 0.608, 15.252], [8.189, 0.153, 15.91], [6.905, 1.438, 16.728], [1.871, 8.78, 15.799], [5.599, 6.982, 14.703], [8.771, 4.113, 15.236]]}, "structure_after_r2SCAN": {"cell_angstrom": [10.5, 10.5, 30.0], "elements": "Si O O Si Si Si Si O O Si Si O Si O O O O O O Si O O Si O O O O Si O Si O Si O O O O O O Si O O O Si O Si O Si Si O Si O Si Si O O Si O O O O O O O Si O Si O O O O O O O O O O Hf O O O O O O Hf Hf O Hf Hf Hf Hf O Hf O O Hf Hf Hf O O O O O O Hf Hf O O O O O O O Hf O O Hf O O O O O Hf O Hf O O O O O O O Hf O Hf O Hf Hf O O O Hf O Hf Hf O O O O Dy Dy O Dy O O O O O Sn O O O Sn Dy Dy Dy", "tags": "111001111100101010001101100110101000101010111000011100101001101101110101111211211211111112111211211121221121112122111221211122121221121121112211111111111111111111111", "positions_angstrom": [[2.287, 0.378, 13.589], [4.471, 4.649, 10.648], [7.378, 8.65, 14.097], [3.596, 3.694, 6.564], [5.059, 10.08, 8.384], [7.896, 2.969, 12.13], [9.206, 5.46, 12.099], [0.098, 8.604, 12.024], [0.744, 0.861, 13.609], [0.264, 7.732, 13.43], [6.963, 6.134, 8.151], [6.933, 4.547, 8.442], [9.599, 9.463, 10.979], [4.485, 0.013, 5.173], [6.441, 2.492, 12.438], [4.47, 0.942, 7.687], [1.102, 2.35, 11.549], [0.477, 1.61, 7.83], [4.698, 9.013, 7.236], [1.615, 8.083, 7.022], [4.276, 6.858, 12.254], [10.459, 5.953, 9.23], [4.222, 6.594, 6.516], [9.141, 2.038, 12.584], [8.08, 3.478, 10.613], [10.227, 4.294, 7.173], [6.672, 10.283, 8.55], [7.088, 9.485, 12.721], [3.265, 4.616, 13.081], [5.058, 1.201, 6.17], [10.408, 4.692, 11.364], [3.952, 9.093, 5.772], [10.112, 10.454, 9.775], [4.401, 7.62, 5.236], [2.312, 8.982, 5.813], [0.42, 6.954, 6.95], [2.272, 10.431, 11.061], [8.428, 6.353, 7.448], [4.362, 3.379, 9.637], [5.656, 6.439, 7.259], [8.779, 8.368, 10.113], [4.059, 3.789, 8.111], [2.443, 1.483, 11.206], [3.317, 2.291, 10.175], [7.19, 3.225, 9.304], [4.502, 2.638, 5.72], [7.608, 0.792, 7.651], [0.862, 3.185, 7.648], [8.03, 2.126, 8.522], [7.518, 7.525, 10.603], [3.227, 1.47, 12.752], [0.928, 4.987, 10.109], [9.959, 5.845, 7.689], [2.048, 3.235, 6.547], [8.433, 10.078, 12.004], [10.395, 0.1, 8.084], [6.623, 7.096, 9.38], [1.39, 3.783, 9.074], [3.802, 5.15, 5.915], [4.508, 9.606, 9.769], [5.697, 10.31, 12.889], [8.996, 0.065, 7.222], [0.375, 3.438, 13.984], [3.555, 5.469, 11.748], [0.916, 9.347, 7.823], [0.209, 2.239, 12.902], [5.77, 2.599, 9.675], [6.572, 8.29, 11.682], [6.688, 1.162, 6.335], [2.181, 5.731, 10.826], [2.917, 7.122, 7.431], [8.092, 6.178, 11.235], [3.75, 10.591, 20.404], [1.604, 3.924, 19.951], [8.319, 1.71, 18.097], [7.007, 0.54, 24.593], [7.333, 6.173, 17.074], [5.318, 5.727, 16.44], [8.937, 6.317, 22.953], [10.595, 6.003, 19.422], [6.147, 10.591, 18.303], [10.201, 4.276, 22.212], [3.425, 3.25, 15.71], [2.352, 1.604, 16.738], [10.37, 7.888, 18.675], [7.059, 2.819, 15.08], [4.66, 1.5, 19.032], [5.416, 6.859, 19.954], [0.423, 2.679, 21.123], [5.535, 6.117, 23.463], [9.4, 7.835, 20.763], [5.781, 2.709, 21.861], [6.81, 8.64, 20.495], [3.847, 9.708, 23.421], [7.32, 10.494, 19.953], [10.601, 6.204, 21.591], [7.874, 7.895, 22.247], [4.176, 2.603, 20.636], [0.639, 2.562, 17.396], [6.854, 5.582, 19.046], [6.919, 5.118, 24.437], [4.682, 8.106, 18.494], [0.639, 7.818, 22.717], [5.767, 10.159, 23.403], [2.957, 8.994, 19.261], [9.222, 10.55, 20.115], [7.681, 2.983, 22.504], [6.386, 6.417, 21.685], [7.553, 5.967, 15.107], [3.742, 7.867, 20.92], [2.259, 2.78, 22.338], [1.129, 8.85, 20.075], [3.011, 0.852, 22.166], [6.333, 8.187, 23.573], [1.712, 8.054, 17.784], [8.65, 8.91, 15.892], [4.221, 5.251, 19.594], [6.652, 0.572, 21.786], [4.893, 4.404, 22.44], [9.095, 7.155, 17.221], [3.78, 6.848, 23.965], [3.11, 4.377, 21.139], [4.204, 8.284, 15.53], [10.233, 0.86, 18.337], [8.816, 9.574, 22.864], [10.16, 1.108, 22.308], [6.784, 8.19, 16.595], [9.172, 2.704, 24.542], [0.127, 5.012, 16.168], [2.108, 5.943, 21.931], [4.727, 1.594, 22.99], [0.629, 4.532, 18.025], [5.828, 2.903, 17.75], [8.449, 1.232, 23.424], [8.308, 4.35, 17.247], [10.455, 9.642, 21.613], [8.573, 4.359, 23.638], [9.513, 3.328, 19.71], [1.01, 1.134, 19.916], [6.582, 2.152, 20.009], [2.73, 7.975, 22.721], [1.726, 9.907, 22.469], [7.712, 3.566, 18.944], [4.204, 4.33, 17.322], [9.772, 6.432, 13.256], [1.582, 7.027, 14.116], [8.305, 4.375, 12.929], [3.564, 10.486, 17.788], [4.005, 9.053, 11.677], [5.179, 1.818, 13.945], [1.046, 0.095, 16.984], [1.906, 4.847, 14.79], [9.387, 9.506, 17.844], [10.301, 8.647, 14.725], [2.528, 9.318, 13.416], [5.514, 0.532, 15.79], [3.292, 2.589, 18.207], [5.169, 9.362, 16.893], [2.396, 5.12, 17.315], [2.874, 0.552, 15.102], [8.405, 0.299, 15.748], [7.071, 1.532, 16.539], [2.027, 8.784, 15.646], [5.707, 7.012, 14.462], [8.892, 4.193, 15.081]]}, "notes_on_the_results": {"known_limit": "Where our DFT code holds a lanthanide's 4f shell in the core, it uses pslibrary's PAW files with an added f projector. That projector was set by agreement with VASP, so a repeat in VASP isn't wholly independent. "}, "run_times": ["melt and quench of 2 cells with the learned potential PET-MAD, 64 runs (165 atoms): 2,145 to 5,283 s each on 4 vCPUs (AMD EPYC, Intel Xeon).", "r²SCAN relaxation in our DFT code, 126 runs (165 atoms): 118 to 1,327 s each on 16 vCPUs (AMD EPYC, Intel Xeon).", "HSE06 single point in our DFT code, 4 runs (165 atoms): 868 to 1,175 s each on 16 vCPUs (AMD EPYC, Intel Xeon)."]}